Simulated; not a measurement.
{"formula": "Ti5Pd6Al", "space_group": "Immm", "property": "magnetic moments under pressure", "method": {"name": "r²SCAN, from cells of slightly less and more volume with the shape and atoms relaxed, at 0 K", "program": "dft", "known_error": "In our tests of r²SCAN on three strongly magnetic metals, the net moment's fall with pressure was within 12% of the measured one in two of them, but three times too small in YFe₂, and in 29 crystals whose d ln m/d ln V was 1 or more, another meta-GGA found no magnetic order in half, and typically differed by a factor of two in the rest."}, "notes": ["The remaining notes are on the crystal's structure and ground state.", "r²SCAN can give a metal moments that are too large, or that the real one lacks, and can choose the wrong order."], "caution": "The crystal's structure or ground state is in some doubt; see the notes after the results.", "structure": {"cell": {"a": 4.132, "b": 7.266, "c": 12.234}, "sites": [["Ti", "2a", 0, 0, 0], ["Ti", "4i", 0, 0, 0.3175], ["Ti", "4j", 0.5, 0, 0.1516], ["Pd", "4h", 0, 0.2186, 0.5], ["Pd", "8l", 0, 0.2665, 0.1667], ["Al", "2d", 0.5, 0, 0.5]], "relaxed_in": "r²SCAN", "starting_structure": "a calculated one from the Alexandria database"}, "values": {"log_moment_slope_with_log_volume": -0.02, "hydrostatic_bulk_modulus_GPa": 162}, "ground_state": {"method": "r²SCAN", "program": "dft", "energy_above_hull_meV_per_atom": 13, "magnetic_order": "ferromagnetic", "kind_of_order_is_decided_in_this_method": false}, "notes_on_the_results": {"notes": ["With 2% less and more volume (steps of 0.02 in ln V), and the shape and atoms relaxed, in the same magnetic order, the pressure changes by +3.40 and −3.10 GPa, which is a bulk modulus of 162 GPa. Each 1% of volume changes a by 0.47%, b by 0.11% and c by 0.42%.", "The integral of the spin density's size, which is 0.37 μB per atom, changes by −0.17% when squeezed and by −0.27% when stretched, so d ln m/d ln V is −0.02. The net moment changes by −0.006 and −0.014 μB per formula unit.", "The remaining notes are on the crystal's structure and ground state.", "The magnetic order is undecided, since the lowest states are too close to rank with confidence."]}, "run_times": {"this_property": ["r²SCAN relaxation in a fixed cell, 6 runs (12 atoms, 480 k-points, spin-polarised): from 43 s (2 steps) to 1.7 min (3 steps) on 16 vCPUs (Intel Xeon), summing to 7.1 min."]}}